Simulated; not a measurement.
{"formula": "BaYAu2Sb2", "space_group": "P-3m1", "property": "orbital make-up of the electronic states", "method": {"name": "r²SCAN+rVV10, with Löwdin's projections of the states", "program": "our DFT code", "known_error": "In our tests on 61 crystals, our DFT code and VASP agreed within 0.05 eV on a centre and 1 point on a share nine times in ten, but another choice of orbitals often changes a share by 10 to 60% of itself, and typically moves a centre by 0.1 eV, or by 0.3 for an early metal's d and 0.7 for a metal's p."}, "notes": ["Our DFT code projects the states on free atoms' orbitals, made orthogonal by Löwdin's method, and our own script averages over energy, so counts and shares are approximate.", "A shell's centre is the mean energy of the middle 80% of its filled states, over all its element's atoms, and its marks are the means around their 10% and 90% points. Its count includes its share of the bonds, so a formally empty shell has one too.", "Energies are from the Fermi level, and states are counted down to −12 eV, or −17 for Ba 5p, Y 4d, Sb 5s and Sb 5p. A shell may have gaps between its marks, so its centre is a mean and needn't be a level. Weight in a distant band can pull a mark far out, and the centre too.", "Densities of states are of both spins, and are converged to about 5%, except beside narrow peaks and in dips. Those at the Fermi level are averaged over about 0.1 eV, so beside a steep edge they take in its tail.", "The rest of the states lies in shells that aren't named, such as most elements' outer s, or in no orbital, as between the atoms. Most metals' empty p shells aren't projected on, so their neighbours' counts and shares take in part of that weight.", "The empty d shell of Ba is projected on for the shares, and not for the counts.", "The d shells of Ba and Y are wide enough to take in part of the neighbours' states, so their weight in the filled states and at the Fermi level can be too high.", "These states are calculated without spin–orbit coupling, which would split Au 5d, Ba 5p and Sb 5p."], "structure": {"cell": {"a": 4.624, "c": 8.828}, "sites": [["Ba", "1a", 0, 0, 0], ["Y", "1b", 0, 0, 0.5], ["Au", "2d", "1/3", "2/3", 0.3167], ["Sb", "2d", "1/3", "2/3", 0.7398]], "relaxed_in": "r²SCAN+rVV10", "starting_structure": "a calculated one from the Alexandria database"}, "values": {"filled_shells": {"Ba 5p": {"electrons_per_atom": 6.0, "centre_eV": -14.41, "lower_mark_eV": -14.6, "upper_mark_eV": -13.9}, "Y 4d": {"electrons_per_atom": 2.2, "centre_eV": -2.94, "lower_mark_eV": -7.8, "upper_mark_eV": -0.2}, "Au 5d": {"electrons_per_atom": 9.7, "centre_eV": -5.44, "lower_mark_eV": -6.4, "upper_mark_eV": -4.1}, "Sb 5s": {"electrons_per_atom": 1.7, "centre_eV": -10.16, "lower_mark_eV": -11.1, "upper_mark_eV": -5.0}, "Sb 5p": {"electrons_per_atom": 4.2, "centre_eV": -3.4, "lower_mark_eV": -6.5, "upper_mark_eV": -1.4}}, "states_at_the_fermi_level_per_eV_per_atom": 0.48, "mean_states_per_eV_per_atom_in_ranges_from_the_fermi_level": {"−1.5 to 0 eV": 0.22, "−0.3 to 0 eV": 0.4, "0 to 0.3 eV": 0.6, "0 to 1.5 eV": 0.43}, "shares_at_the_fermi_level_percent": {"Y 4d": 41, "Ba 5d": 24, "Sb 5p": 14, "Au 5d": 3, "Sb 5s": 1, "the rest": 17}, "states_at_the_fermi_level_per_eV_per_atom_of_its_element": {"Ba 5d": 0.71, "Y 4d": 1.18, "Au 5d": 0.05, "Sb 5s": 0.009, "Sb 5p": 0.2}}, "ground_state": {"method": "r²SCAN+rVV10", "program": "our DFT code", "energy_above_hull_meV_per_atom": 65, "magnetic_order": "none"}, "notes_on_the_results": {"notes": ["Within 1.5 eV of the Fermi level the density of states, per eV and atom and averaged over about 0.1 eV, is highest (0.67) at the upper end of that range. Within 1.5 eV of the Fermi level it is lowest (0.072) at −0.80 eV."]}, "run_times": {"this_property": ["Our DFT code, r²SCAN+rVV10 single point with density of states, 2 runs (6 atoms, 324 k-points, 2,048-point k-mesh for the density of states): 15 to 18 s each on 16 vCPUs (AMD EPYC).", "Of these, the runs added for the analysis of the shells (methods run: r²SCAN+rVV10) used 4.8 vCPU-minutes.", "Of these, the runs added for the analysis of the Fermi level (methods run: r²SCAN+rVV10) used 4.0 vCPU-minutes.", "A calculation may also rest on runs that weren't added for it."]}}